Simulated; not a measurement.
{"material": "amorphous SiO₂/largely crystalline HfO₂ with an oxide layer of 75% B and 25% Ti", "family": "dipole layers between amorphous silica and largely crystalline hafnia", "design": {"dopant": "B", "codopant": "Ti", "share": 25}, "added_cations_1e14_per_cm2": {"B": 5.44, "Ti": 1.81}, "method": "Learned potentials made this structure. NEP89 quenched the two films, and PET-MAD relaxed them, and then, with every mass set to 25 u, melted the middle of the stack at 5000 K, held it at 3200 K for 4.5 ps, cooled it to 1400 K in 9 ps and then to 100 K, and relaxed it. r²SCAN at 500 eV (PAW, Γ point, dipole correction) then relaxed it for up to 12 steps, towards 0.12 eV/Å. Atoms tagged 0 stayed where the potentials put them, and those tagged 2 moved as one body. The undoped stacks' and crystalline oxides' values were calculated beforehand in the DFT code, with the same PAW files. A threshold shift is the vacuum step of a blank, which is the same stack with a layer of HfO₂, less this stack's.", "check_against_measurements": "This method missed its check: for six elements, differences between mean shifts were 0.32 V off, where 0.25 was allowed and predicting no change gives 0.44. That supports a large change's direction, and not its size. The other quantities are unchecked. No measured shift was compared for B. Measured with Ti alone, in other stacks: about +0.25 V for 1 nm of its oxide (Maeng et al., Applied Physics Letters 96, 082905, 2010).", "limits": "There is no silicon channel, gate metal or fixed charge, and the layer was put at the interface by hand. The potentials have no explicit long-range electrostatics. PET-MAD's energies favour large dipoles more than r²SCAN's do, so it probably exaggerates differences between layers. The slab's free faces can set its gap. The melt's height is fixed by an assumed volume for each oxide, which the added thickness mostly repeats.", "note": "This is one small glass. Its step scatters from glass to glass by 0.6 to 1.2 V, depending on the layer, so only the mean of many is a prediction. A state's shares are as the DFT code divides it among the atoms, and another division would give other shares.", "zero_of_the_shifts": "The blank only adds HfO₂ to HfO₂, which should shift nothing, yet its vacuum step lies 0.26 ± 0.05 V from that of the stack with no layer, for an unknown cause. So the zero of these shifts is unsure by about that much, and those from the blank were mostly more negative than the measured ones. This layer's mean shift is negative from the blank and positive from the stack with no layer, so the calculation doesn't show which way it moves a threshold.", "threshold_shift_of_all_cells_V": {"mean": -0.088, "standard_error": 0.072, "cells": 128, "mean_from_the_stack_with_no_layer": 0.177}, "r2SCAN": {"vacuum_step_hafnia_less_silica_eV": 0.112, "slab_gap_eV": 2.968, "highest_filled_state_shares": {"O": 0.95, "Si": 0.0, "Hf": 0.05, "Ti": 0.0, "B": 0.0}, "lowest_empty_state_shares": {"O": 0.21, "Si": 0.02, "Hf": 0.02, "Ti": 0.74, "B": 0.0}, "threshold_shift_V": -1.378, "largest_force_left_eV_per_angstrom": 0.092, "dopants": {"B": {"effective_coordination_number": 3.07, "oxygen_bond_angstrom": 1.387, "share_of_its_oxygens_on_Si": 0.22, "share_of_its_oxygens_on_Hf": 0.78}, "Ti": {"effective_coordination_number": 4.44, "oxygen_bond_angstrom": 1.871, "share_of_its_oxygens_on_Si": 0.3, "share_of_its_oxygens_on_Hf": 0.7}}, "Si_O_Si_bridges": 44, "oxygens_on_one_Si": 8, "O_O_bonds": 0}, "structure_from_the_learned_potentials": {"cell_angstrom": [10.5, 10.5, 29.0], "elements": "O O Si O O O O O O Si Si O Si Si Si O O O Si O O O Si O O O Si Si O O Si O O O Si O Si O O Si O O O O O Si O Si O Si Si O O Si Si Si O O O O O Si O O O O Si Si O O O O Hf O O Hf Hf O O Hf O O O Hf O O O O O O O O O Hf O O O Hf Hf O O Hf O Hf O O Hf O Hf O Hf O O O Hf O Hf Hf O O O O O Hf Hf O Hf Hf Hf Hf O O O O O O Hf O O O O Hf O O Ti O O B O B B O B O O Ti O O O B O O B O O", "tags": "011110111000001011111011111000010110111000100010011000110110111011010101211221211111222112112222112221111222212121111222221121121111112211222222111111111111111111111", "positions_angstrom": [[4.499, 5.243, 8.218], [1.747, 2.377, 10.029], [6.726, 4.479, 11.504], [0.767, 0.713, 17.939], [4.18, 6.363, 15.148], [5.368, 9.921, 8.048], [8.214, 3.939, 11.136], [0.59, 10.451, 10.374], [0.315, 6.464, 13.334], [0.792, 3.009, 8.869], [7.914, 2.068, 6.594], [8.447, 5.785, 8.728], [2.76, 0.124, 5.854], [0.438, 2.083, 6.084], [9.185, 6.51, 10.024], [2.792, 8.955, 5.441], [3.586, 3.084, 12.981], [10.101, 7.871, 9.729], [0.975, 7.902, 13.512], [10.184, 5.558, 10.889], [0.894, 8.579, 12.032], [0.823, 3.657, 5.699], [4.616, 8.558, 10.795], [5.676, 1.078, 9.986], [8.87, 9.405, 11.372], [7.833, 1.431, 11.16], [1.276, 1.237, 11.091], [3.788, 9.513, 8.242], [1.086, 4.467, 8.15], [6.609, 2.054, 5.589], [2.963, 7.455, 6.271], [4.271, 7.062, 10.276], [4.731, 3.863, 5.964], [5.862, 3.131, 11.658], [4.561, 5.543, 9.825], [4.02, 1.155, 5.436], [3.006, 4.416, 12.237], [8.036, 6.996, 11.09], [6.24, 8.838, 10.577], [8.201, 5.135, 7.271], [9.337, 1.757, 5.841], [6.716, 5.608, 6.702], [10.312, 1.942, 11.863], [8.079, 3.522, 7.298], [2.84, 0.066, 7.473], [6.01, 0.874, 8.464], [6.095, 5.244, 10.25], [5.057, 2.26, 6.122], [9.622, 5.495, 6.5], [8.982, 2.548, 10.903], [6.216, 1.619, 11.366], [3.342, 8.028, 7.748], [1.396, 0.926, 5.394], [5.08, 5.308, 6.689], [3.688, 1.477, 13.102], [0.067, 5.165, 12.438], [7.493, 1.018, 7.785], [2.468, 0.926, 12.119], [3.346, 5.764, 13.033], [1.676, 6.366, 6.288], [6.981, 8.735, 13.041], [7.522, 8.487, 11.53], [9.798, 2.838, 9.551], [4.261, 6.503, 5.891], [3.66, 9.507, 9.868], [10.469, 8.73, 14.474], [0.707, 5.04, 6.638], [10.375, 9.048, 10.858], [0.707, 1.94, 7.666], [3.554, 4.599, 10.705], [5.08, 1.998, 7.735], [5.205, 0.901, 12.453], [9.048, 4.743, 22.067], [5.826, 8.907, 17.38], [1.392, 4.249, 12.245], [3.796, 2.156, 23.173], [7.296, 2.157, 23.175], [9.681, 2.719, 16.453], [5.545, 6.105, 23.548], [7.854, 4.889, 14.443], [9.796, 5.943, 17.348], [6.911, 0.908, 17.351], [4.336, 2.081, 17.255], [7.365, 1.082, 19.401], [0.292, 8.879, 21.791], [9.049, 3.301, 23.597], [3.796, 8.879, 21.788], [2.432, 7.655, 14.163], [9.487, 4.422, 13.372], [3.8, 6.157, 21.589], [7.287, 3.368, 15.478], [8.595, 4.914, 19.668], [7.29, 8.878, 21.79], [9.041, 9.991, 22.074], [7.294, 6.159, 21.589], [9.042, 0.857, 23.547], [1.878, 10.17, 19.944], [5.674, 7.174, 16.138], [5.544, 9.995, 22.077], [7.301, 3.628, 21.781], [2.045, 3.298, 23.591], [9.525, 4.119, 18.062], [1.37, 9.895, 16.015], [3.969, 5.895, 19.368], [8.372, 7.434, 18.513], [0.297, 6.159, 21.588], [5.549, 4.745, 22.066], [5.545, 0.86, 23.554], [0.293, 7.402, 23.177], [9.099, 0.024, 19.95], [3.795, 7.403, 23.177], [3.703, 10.274, 17.973], [9.04, 8.547, 23.602], [5.551, 4.887, 19.998], [8.05, 1.506, 15.612], [2.26, 4.879, 19.95], [7.08, 6.25, 19.474], [0.295, 2.156, 23.171], [2.044, 6.103, 23.544], [3.799, 3.627, 21.779], [2.045, 0.856, 23.544], [0.292, 0.908, 21.588], [5.729, 2.212, 19.664], [4.047, 1.307, 19.492], [7.291, 7.403, 23.178], [0.736, 3.506, 18.683], [0.816, 1.575, 16.076], [2.044, 9.99, 22.072], [5.124, 0.286, 16.362], [1.691, 9.304, 18.14], [8.789, 1.756, 13.705], [8.886, 2.366, 19.08], [5.511, 10.2, 19.898], [6.493, 0.45, 14.825], [3.802, 0.908, 21.59], [2.044, 8.546, 23.6], [0.189, 1.443, 19.638], [3.869, 0.769, 14.528], [7.292, 0.909, 21.591], [0.297, 3.628, 21.777], [5.542, 8.55, 23.606], [2.048, 4.742, 22.066], [9.045, 6.105, 23.546], [5.547, 3.303, 23.592], [5.489, 9.652, 13.616], [3.179, 4.021, 18.078], [2.349, 2.395, 19.727], [3.33, 2.993, 17.108], [0.15, 8.086, 18.026], [10.06, 1.784, 13.349], [0.126, 9.671, 15.438], [3.188, 7.768, 18.616], [2.123, 3.714, 19.126], [0.674, 1.652, 14.057], [5.462, 7.507, 19.969], [4.813, 8.787, 18.87], [2.335, 2.815, 16.214], [9.635, 0.08, 15.748], [7.345, 6.495, 15.424], [3.324, 6.593, 14.13], [6.678, 5.208, 12.918], [4.352, 8.842, 12.361], [9.606, 7.184, 17.963], [4.928, 8.945, 15.152], [5.545, 6.158, 17.836]]}, "structure_after_r2SCAN": {"cell_angstrom": [10.5, 10.5, 29.0], "elements": "O O Si O O O O O O Si Si O Si Si Si O O O Si O O O Si O O O Si Si O O Si O O O Si O Si O O Si O O O O O Si O Si O Si Si O O Si Si Si O O O O O Si O O O O Si Si O O O O Hf O O Hf Hf O O Hf O O O Hf O O O O O O O O O Hf O O O Hf Hf O O Hf O Hf O O Hf O Hf O Hf O O O Hf O Hf Hf O O O O O Hf Hf O Hf Hf Hf Hf O O O O O O Hf O O O O Hf O O Ti O O B O B B O B O O Ti O O O B O O B O O", "tags": "011110111000001011111011111000010110111000100010011000110110111011010101211221211111222112112222112221111222212121111222221121121111112211222222111111111111111111111", "positions_angstrom": [[4.499, 5.243, 8.218], [1.771, 2.395, 10.01], [6.762, 4.502, 11.49], [0.747, 0.739, 17.903], [4.185, 6.414, 15.126], [5.368, 9.921, 8.048], [8.238, 3.944, 11.11], [0.636, 10.468, 10.307], [0.326, 6.497, 13.284], [0.792, 3.009, 8.869], [7.914, 2.068, 6.594], [8.447, 5.785, 8.728], [2.76, 0.124, 5.854], [0.438, 2.083, 6.084], [9.219, 6.525, 9.997], [2.792, 8.955, 5.441], [3.604, 3.097, 12.969], [10.146, 7.873, 9.67], [0.991, 7.935, 13.458], [10.214, 5.562, 10.85], [0.914, 8.606, 11.974], [0.823, 3.657, 5.699], [4.655, 8.566, 10.775], [5.677, 1.096, 9.981], [8.904, 9.444, 11.268], [7.833, 1.442, 11.146], [1.301, 1.245, 11.062], [3.788, 9.513, 8.242], [1.086, 4.467, 8.15], [6.609, 2.054, 5.589], [2.963, 7.455, 6.271], [4.298, 7.073, 10.26], [4.731, 3.863, 5.964], [5.88, 3.164, 11.637], [4.588, 5.552, 9.822], [4.02, 1.155, 5.436], [3.035, 4.434, 12.226], [8.084, 7.028, 11.062], [6.275, 8.843, 10.521], [8.201, 5.135, 7.271], [9.337, 1.757, 5.841], [6.716, 5.608, 6.702], [10.337, 1.932, 11.832], [8.079, 3.522, 7.298], [2.84, 0.066, 7.473], [6.01, 0.874, 8.464], [6.127, 5.263, 10.234], [5.057, 2.26, 6.122], [9.622, 5.495, 6.5], [8.994, 2.546, 10.9], [6.221, 1.652, 11.355], [3.342, 8.028, 7.748], [1.396, 0.926, 5.394], [5.08, 5.308, 6.689], [3.696, 1.49, 13.089], [0.098, 5.187, 12.404], [7.493, 1.018, 7.785], [2.492, 0.937, 12.088], [3.385, 5.782, 13.01], [1.676, 6.366, 6.288], [7.05, 8.788, 12.987], [7.566, 8.524, 11.474], [9.802, 2.825, 9.539], [4.261, 6.503, 5.891], [3.672, 9.509, 9.863], [10.486, 8.769, 14.41], [0.707, 5.04, 6.638], [10.413, 9.067, 10.786], [0.707, 1.94, 7.666], [3.591, 4.604, 10.696], [5.08, 1.998, 7.735], [5.214, 0.933, 12.44], [9.038, 4.776, 22.02], [5.826, 8.953, 17.335], [1.423, 4.275, 12.218], [3.786, 2.189, 23.126], [7.286, 2.19, 23.128], [9.686, 2.74, 16.403], [5.536, 6.138, 23.501], [7.909, 4.942, 14.433], [9.779, 5.96, 17.254], [6.917, 0.954, 17.305], [4.352, 2.113, 17.212], [7.368, 1.137, 19.368], [0.282, 8.912, 21.744], [9.039, 3.333, 23.55], [3.786, 8.911, 21.741], [2.455, 7.695, 14.091], [9.517, 4.434, 13.326], [3.79, 6.19, 21.542], [7.308, 3.404, 15.409], [8.603, 4.966, 19.613], [7.281, 8.91, 21.743], [9.031, 10.024, 22.027], [7.284, 6.191, 21.542], [9.032, 0.89, 23.5], [1.867, 10.194, 19.89], [5.69, 7.215, 16.109], [5.534, 10.028, 22.03], [7.291, 3.661, 21.734], [2.035, 3.331, 23.544], [9.527, 4.149, 18.011], [1.369, 9.926, 15.972], [3.955, 5.93, 19.331], [8.351, 7.456, 18.412], [0.287, 6.192, 21.541], [5.539, 4.778, 22.019], [5.535, 0.893, 23.507], [0.283, 7.435, 23.13], [9.088, 0.073, 19.899], [3.785, 7.436, 23.13], [3.694, 10.314, 17.919], [9.03, 8.579, 23.555], [5.548, 4.938, 19.944], [8.057, 1.536, 15.58], [2.253, 4.91, 19.907], [7.082, 6.29, 19.444], [0.285, 2.188, 23.124], [2.034, 6.136, 23.497], [3.789, 3.66, 21.732], [2.035, 0.889, 23.497], [0.282, 0.941, 21.541], [5.714, 2.246, 19.619], [4.039, 1.339, 19.457], [7.281, 7.435, 23.131], [0.744, 3.564, 18.61], [0.829, 1.604, 16.064], [2.034, 10.023, 22.025], [5.13, 0.327, 16.336], [1.683, 9.325, 18.097], [8.811, 1.766, 13.663], [8.878, 2.419, 19.041], [5.492, 10.24, 19.845], [6.494, 0.509, 14.778], [3.792, 0.941, 21.543], [2.034, 8.579, 23.553], [0.183, 1.489, 19.602], [3.864, 0.785, 14.512], [7.282, 0.941, 21.544], [0.287, 3.661, 21.73], [5.532, 8.582, 23.559], [2.038, 4.775, 22.019], [9.035, 6.138, 23.499], [5.537, 3.335, 23.545], [5.551, 9.682, 13.584], [3.192, 4.053, 18.038], [2.337, 2.43, 19.673], [3.345, 3.028, 17.073], [0.14, 8.105, 17.944], [10.086, 1.783, 13.33], [0.129, 9.704, 15.388], [3.181, 7.799, 18.568], [2.122, 3.751, 19.077], [0.701, 1.654, 14.031], [5.463, 7.556, 19.94], [4.814, 8.809, 18.827], [2.346, 2.84, 16.184], [9.63, 0.101, 15.703], [7.36, 6.543, 15.399], [3.345, 6.632, 14.094], [6.735, 5.24, 12.898], [4.412, 8.861, 12.335], [9.59, 7.206, 17.87], [4.973, 8.975, 15.098], [5.533, 6.215, 17.798]]}, "run_times": ["melt and quench of 2 cells with the learned potential PET-MAD, 64 runs (165 atoms): 2,406 to 5,073 s each on 4 vCPUs (AMD EPYC, Intel Xeon).", "r²SCAN relaxation, 128 runs (165 atoms): 118 to 1,093 s each on 16 vCPUs (AMD EPYC, Intel Xeon).", "HSE06 single point, 4 runs (165 atoms): 463 to 652 s each on 16 vCPUs (AMD EPYC, Intel Xeon)."]}